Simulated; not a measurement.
{"formula": "LaScZn4", "space_group": "P6/mmm", "property": "relaxed structure and formation energy", "method": {"name": "r²SCAN", "program": "dft", "known_error": "On alloys and other crystals with few anions or none in our tests, it missed measured formation enthalpies by 0.05 eV per atom and volumes by 1.5% on average. Its competing phases and elements may have used one too. Put on one zero, their energies agreed within 0.13 meV per atom in nine of ten, but about one magnetic run in fifty ended in another state."}, "notes": ["A learned potential took the relaxation's first steps, and DFT finished it. No distortion of lower symmetry was looked for, except any that an order of spins or orbitals brings, so the crystal may be unstable against one.", "The hull is built from a list of measured and predicted phases of these elements, in the same method. Most of those were relaxed by a learned potential and then loosely by DFT, which in a few left the potential's cell as it was.", "In our tests the cohesive energies of 22 transition metals missed by 0.4 eV per atom on average, and a compound carries its elements' errors in proportion.", "The states at the Fermi level are averaged over about 0.1 eV.", "The formation energy is relative to double hcp La, hcp Sc (ferromagnetic in r²SCAN, unlike the real metal; the moments lower that metal by about 40 meV per Sc atom) and hcp Zn.", "Our list of phases has no other structure of this formula, so none was compared."], "structure": {"cell": {"a": 4.382, "c": 7.272}, "sites": [["La", "1a", 0, 0, 0], ["Sc", "1b", 0, 0, 0.5], ["Zn", "4h", "1/3", "2/3", 0.3035]], "relaxed_in": "r²SCAN", "before_relaxation": {"source": "a calculated one from the Alexandria database", "space_group": "P6/mmm", "cell": {"a": 4.423, "c": 7.28}, "sites": [["La", "1a", 0, 0, 0], ["Sc", "1b", 0, 0, 0.5], ["Zn", "4h", "1/3", "2/3", 0.3003]]}}, "values": {"formation_energy_eV_per_atom": -0.417, "energy_above_hull_meV_per_atom": 0, "cohesive_energy_eV_per_atom": 2.72, "band_gap_eV": 0.0, "states_at_fermi_level_per_eV_per_atom": 0.61, "unenhanced_sommerfeld_coefficient_mJ_per_K2_per_mol_of_atoms": 1.44, "density_g_per_cm3": 6.12, "volume_Å3_per_atom": 20.15, "magnetic_order": "none", "dimensions_of_bonding": 3, "is_polar": false, "nearest_neighbours_Å": {"Zn–Zn": 2.53, "Sc–Zn": 2.91, "La–Zn": 3.36}, "neighbours": {"La": "12 Zn at 3.36 Å and 2 Sc at 3.64 Å", "Sc": "12 Zn at 2.91 Å and 2 La at 3.64 Å", "Zn": "4 Zn (3 at 2.53 and 1 at 2.86 Å), 3 Sc at 2.91 Å and 3 La at 3.36 Å"}, "lowest_mixture_of_other_formulas": [{"formula": "LaZn2", "space_group": "Imma", "share_of_atoms": 0.5, "formation_energy_eV_per_atom": -0.4, "structure_is_from": "the Materials Project"}, {"formula": "ScZn2", "space_group": "P6/mmm", "share_of_atoms": 0.5, "formation_energy_eV_per_atom": -0.407, "structure_is_by_analogy": true}], "energy_above_that_mixture_meV_per_atom": -14}, "notes_on_the_results": {"notes": ["The relaxed crystal is itself among the listed phases, one from Alexandria.", "No lower state came from starting with parallel or opposed spins. The relaxation ended with a net 0.15 μB in its cell of 6 atoms, which counts as only a trace, so the final run had no spin."]}, "run_times": {"relaxation_and_ground_state": ["The learned potential PET-MAD, first guess at the structure, which DFT may not use (6 atoms): 11 s on 4 vCPUs (AMD EPYC).", "r²SCAN single point, 11 runs: from 5 s (6 atoms, 8×8×8 k-mesh, light settings) to 41 s (12 atoms, 256 k-points, spin-polarised, light settings) on 4 vCPUs, summing to 2.8 min.", "r²SCAN relaxation, 2 runs (6 atoms, 486 k-points, spin-polarised, 5 steps): 41 to 68 s each on 4 vCPUs.", "r²SCAN single point with band energies (6 atoms, 486 k-points, bands at 155 k-points): 12 s on 4 vCPUs (Intel Xeon Platinum 8488C).", "Together these used 20 vCPU-minutes."]}}